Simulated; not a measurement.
{"material": "amorphous La₀.₉Tm₀.₁O₁.₅ on AlGaAs₂", "family": "amorphous insulators on silicon, germanium and other cubic channels", "design": {"channel": "AlGaAs2", "host": "La", "guest": "Tm", "share": 0.1, "nitrogen": 0}, "what": "one cell of amorphous La₀.₉Tm₀.₁O₁.₅", "formula": "La34Tm4O57", "method": "Quenched from the melt with the learned potential PET-MAD, which also gave the vibrations, and relaxed with its cell in r²SCAN (our DFT code). The gap with vibrations is from one snapshot, so its difference from the gap at rest is noisy. A gap is at Γ. It passes over one filled level for every 20 anions, and up to as many empty ones that are spread over fewer than ten atoms. The optical permittivity is from r²SCAN in VASP.", "check_against_measurements": {"summary": "This method failed its check, against internal photoemission from one group on 12 channels and photoemission from seven groups on silicon. Between channels, a change in the insulator's conduction edge over the channel's valence edge was 0.68 eV off (root mean square), where 0.5 was allowed and predicting no change gives 0.70. A change of insulator was 0.69 eV off for electrons, against 0.64, and 0.87 for holes, against 0.92. Without silica, both were about twice as far off as predicting no change. Against internal photoemission, the conduction edges of insulators other than silica lay 0.5 eV too low on silicon, on average, and 0.5 eV too high on germanium. Barriers for holes were 0.7 eV too high on average, and Al₂O₃'s and HfO₂'s on silicon 0.9 to 2.3 eV too high. Nine of the alloy channels weren't compared, SiGe among them. The channel's gap, which the barrier for electrons subtracts, is unchecked, as are the density, the permittivity and the bonds.", "properties": {}}, "known_limit": "Where our DFT code holds a lanthanide's 4f shell in the core, it uses pslibrary's PAW files with an added f projector. That projector was set by agreement with VASP, so a repeat in VASP isn't wholly independent.", "caveats": ["The learned potential treated Tm as Lu. DFT has Tm with its 4f shell in the core, so the edges leave out any 4f levels.", "By our own rule, a cell is partly crystallised if its cations' strongest Bragg peak is over half a perfect crystal's. Glassy ones have 0.15 to 0.4 of it, and some lie between.", "The hybrid's gaps of these glasses can miss those of real films by about 2 eV either way. Silica's is 9.9 eV against a measured 8.9 (Afanas'ev and Stesmans, 2000)."], "quench_ps": 13.8, "partly_crystallised": false, "density_g_cm3": 6.233, "optical_permittivity_zz": 4.176, "gap_ev": {"r2scan": 3.647, "hse06": 4.63, "dielectric_dependent_pbe0": 5.277, "dielectric_dependent_pbe0_with_vibrations": 5.176}, "cations": {"La": {"anions_around": 6.059, "median_bond_angstrom": 2.439}, "Tm": {"anions_around": 5.75, "median_bond_angstrom": 2.229}}, "largest_force_left_ev_angstrom": 0.046, "structure_from_learned_potential": {"lattice_angstrom": [[11.86, 0.0, 0.0], [0.0, 11.86, 0.0], [0.0, 0.0, 11.86]], "sites_fractional": [["La", 0.0209, 0.6442, 0.0006], ["O", 0.6452, 0.7157, 0.3291], ["La", 0.798, 0.437, 0.9054], ["La", 0.9178, 0.345, 0.5875], ["O", 0.5828, 0.5843, 0.524], ["La", 0.0964, 0.8975, 0.866], ["La", 0.0818, 0.6341, 0.4214], ["O", 0.7274, 0.015, 0.9395], ["O", 0.9894, 0.5102, 0.8484], ["Tm", 0.2476, 0.436, 0.5361], ["O", 0.7096, 0.802, 0.1147], ["O", 0.7313, 0.8403, 0.5191], ["O", 0.0345, 0.0997, 0.4913], ["La", 0.7265, 0.898, 0.3158], ["O", 0.6483, 0.5471, 0.0042], ["La", 0.6647, 0.1044, 0.5909], ["O", 0.0189, 0.2356, 0.7289], ["La", 0.4629, 0.6393, 0.3667], ["O", 0.514, 0.1357, 0.458], ["O", 0.3482, 0.5393, 0.932], ["O", 0.2664, 0.9401, 0.7765], ["La", 0.7757, 0.2085, 0.3181], ["O", 0.4255, 0.3696, 0.5364], ["La", 0.3056, 0.5398, 0.1409], ["La", 0.5519, 0.7828, 0.6035], ["Tm", 0.3919, 0.1943, 0.5808], ["O", 0.1483, 0.0706, 0.2035], ["La", 0.5316, 0.6366, 0.8679], ["O", 0.1728, 0.6195, 0.5989], ["O", 0.2972, 0.0314, 0.5307], ["O", 0.5416, 0.502, 0.234], ["La", 0.4106, 0.004, 0.3664], ["O", 0.9651, 0.2597, 0.2638], ["O", 0.3342, 0.1762, 0.2939], ["La", 0.1043, 0.3464, 0.8596], ["O", 0.2233, 0.2574, 0.5352], ["O", 0.4206, 0.8207, 0.4628], ["O", 0.179, 0.2394, 0.0115], ["Tm", 0.3189, 0.1761, 0.1049], ["La", 0.7275, 0.8738, 0.8055], ["O", 0.747, 0.297, 0.4973], ["O", 0.3169, 0.1725, 0.7492], ["La", 0.9768, 0.6605, 0.7107], ["O", 0.8647, 0.5661, 0.3275], ["O", 0.0672, 0.9015, 0.664], ["La", 0.7706, 0.6426, 0.4838], ["O", 0.396, 0.0089, 0.0543], ["O", 0.248, 0.4284, 0.7271], ["La", 0.408, 0.3292, 0.8235], ["O", 0.9747, 0.0386, 0.9427], ["O", 0.5605, 0.4496, 0.8038], ["O", 0.9064, 0.7807, 0.8731], ["La", 0.841, 0.1598, 0.8429], ["O", 0.0754, 0.4277, 0.4429], ["O", 0.0612, 0.8298, 0.0565], ["O", 0.8204, 0.0205, 0.6926], ["O", 0.1153, 0.5816, 0.1736], ["La", 0.7174, 0.6133, 0.1769], ["O", 0.5305, 0.839, 0.9103], ["La", 0.5539, 0.3822, 0.0671], ["O", 0.3854, 0.7114, 0.1865], ["O", 0.3936, 0.7031, 0.7089], ["O", 0.5662, 0.9618, 0.6971], ["O", 0.6068, 0.2559, 0.2179], ["La", 0.0111, 0.1638, 0.0908], ["La", 0.8649, 0.9083, 0.0647], ["O", 0.858, 0.5233, 0.6204], ["La", 0.4993, 0.8446, 0.1013], ["La", 0.9213, 0.9356, 0.5305], ["O", 0.1715, 0.8041, 0.407], ["La", 0.2553, 0.8334, 0.5898], ["O", 0.7045, 0.2781, 0.9853], ["La", 0.4541, 0.3311, 0.3345], ["La", 0.1493, 0.1014, 0.6576], ["O", 0.9506, 0.7288, 0.5253], ["O", 0.9433, 0.2959, 0.9595], ["La", 0.1178, 0.8813, 0.2349], ["O", 0.7758, 0.0557, 0.4298], ["O", 0.7868, 0.3192, 0.7368], ["O", 0.5366, 0.2287, 0.6894], ["O", 0.1353, 0.7011, 0.8405], ["O", 0.4567, 0.2166, 0.9791], ["O", 0.8019, 0.0735, 0.1659], ["La", 0.6197, 0.4089, 0.6242], ["O", 0.8802, 0.5292, 0.0803], ["O", 0.3116, 0.5012, 0.3667], ["O", 0.6681, 0.6974, 0.7439], ["La", 0.4274, 0.0112, 0.8421], ["La", 0.1376, 0.2006, 0.3694], ["La", 0.9798, 0.4522, 0.2346], ["O", 0.5644, 0.9763, 0.2373], ["Tm", 0.2649, 0.6014, 0.774], ["O", 0.3676, 0.3541, 0.1498], ["O", 0.929, 0.8766, 0.2659], ["La", 0.6232, 0.1109, 0.0746]]}, "structure_after_r2scan": {"lattice_angstrom": [[11.764, 0.429, 0.163], [0.429, 11.921, 0.236], [0.163, 0.236, 12.011]], "sites_fractional": [["La", 0.0266, 0.6452, 0.9918], ["O", 0.6389, 0.7187, 0.3194], ["La", 0.8077, 0.4444, 0.9022], ["La", 0.9166, 0.334, 0.5871], ["O", 0.5905, 0.5832, 0.5238], ["La", 0.0701, 0.8949, 0.8486], ["La", 0.1171, 0.6385, 0.401], ["O", 0.7201, 0.017, 0.9554], ["O", 0.9975, 0.5111, 0.8435], ["Tm", 0.2471, 0.4322, 0.543], ["O", 0.7217, 0.805, 0.1159], ["O", 0.7263, 0.8361, 0.5065], ["O", 0.0321, 0.1107, 0.4927], ["La", 0.7272, 0.8973, 0.3165], ["O", 0.6486, 0.5448, 0.9968], ["La", 0.6774, 0.0807, 0.5901], ["O", 0.0148, 0.2297, 0.7316], ["La", 0.4655, 0.6444, 0.3761], ["O", 0.5174, 0.11, 0.4661], ["O", 0.3403, 0.5627, 0.945], ["O", 0.2504, 0.9341, 0.7738], ["La", 0.7809, 0.21, 0.3218], ["O", 0.4231, 0.3597, 0.5281], ["La", 0.3101, 0.5632, 0.1448], ["La", 0.563, 0.7846, 0.6068], ["Tm", 0.3954, 0.1844, 0.584], ["O", 0.1653, 0.0732, 0.2031], ["La", 0.5264, 0.6372, 0.863], ["O", 0.1761, 0.6122, 0.5976], ["O", 0.2974, 0.0302, 0.5354], ["O", 0.5146, 0.5279, 0.216], ["La", 0.4069, 0.0011, 0.3729], ["O", 0.9681, 0.2626, 0.2615], ["O", 0.337, 0.1843, 0.3006], ["La", 0.1049, 0.3352, 0.8537], ["O", 0.2185, 0.2565, 0.5436], ["O", 0.4202, 0.8169, 0.4693], ["O", 0.1767, 0.2454, 0.0157], ["Tm", 0.3147, 0.1811, 0.1134], ["La", 0.721, 0.8708, 0.8316], ["O", 0.7482, 0.2832, 0.5055], ["O", 0.3164, 0.161, 0.7531], ["La", 0.9848, 0.6541, 0.6887], ["O", 0.8277, 0.5307, 0.3153], ["O", 0.062, 0.8903, 0.6447], ["La", 0.7788, 0.6322, 0.4715], ["O", 0.3943, 0.0108, 0.0554], ["O", 0.2564, 0.4217, 0.7337], ["La", 0.4145, 0.308, 0.8237], ["O", 0.9725, 0.0433, 0.95], ["O", 0.5354, 0.4501, 0.7973], ["O", 0.9052, 0.7831, 0.8887], ["La", 0.8275, 0.1622, 0.8512], ["O", 0.0828, 0.4281, 0.4248], ["O", 0.0771, 0.8275, 0.0457], ["O", 0.8074, 0.0185, 0.7233], ["O", 0.1152, 0.5966, 0.1887], ["La", 0.7125, 0.6134, 0.1667], ["O", 0.5241, 0.8282, 0.9265], ["La", 0.5468, 0.3911, 0.0603], ["O", 0.347, 0.7542, 0.204], ["O", 0.3924, 0.7025, 0.7102], ["O", 0.5603, 0.952, 0.7077], ["O", 0.6079, 0.2721, 0.2229], ["La", 0.0114, 0.1645, 0.0923], ["La", 0.8759, 0.9119, 0.0767], ["O", 0.8727, 0.5206, 0.6117], ["La", 0.4988, 0.8485, 0.114], ["La", 0.9632, 0.9203, 0.4759], ["O", 0.158, 0.8291, 0.4087], ["La", 0.2554, 0.8266, 0.5944], ["O", 0.6983, 0.284, 0.9816], ["La", 0.4465, 0.3372, 0.3286], ["La", 0.1458, 0.0961, 0.6552], ["O", 0.9573, 0.7148, 0.4989], ["O", 0.9403, 0.2966, 0.9578], ["La", 0.1562, 0.8754, 0.2105], ["O", 0.7897, 0.0462, 0.4232], ["O", 0.7844, 0.333, 0.7387], ["O", 0.5416, 0.2208, 0.6874], ["O", 0.13, 0.7013, 0.8221], ["O", 0.4556, 0.2255, 0.9964], ["O", 0.8049, 0.0811, 0.1706], ["La", 0.6153, 0.3993, 0.6245], ["O", 0.8885, 0.5378, 0.0769], ["O", 0.3047, 0.5269, 0.3824], ["O", 0.6737, 0.6998, 0.7515], ["La", 0.41, 0.9911, 0.8462], ["La", 0.1389, 0.2075, 0.3736], ["La", 0.9848, 0.4553, 0.2375], ["O", 0.5631, 0.9799, 0.2379], ["Tm", 0.2694, 0.594, 0.7764], ["O", 0.3532, 0.3675, 0.1573], ["O", 0.9495, 0.8797, 0.2661], ["La", 0.6211, 0.1173, 0.0861]]}, "run_times": ["r²SCAN and HSE06 on the channel's crystal in our DFT code (8 atoms): 41 s on 16 vCPUs (AMD EPYC).", "melt, quench and vibrations of the glass with PET-MAD, 6 runs (95 atoms): 990 to 1,668 s each on 4 vCPUs (AMD EPYC, Intel Xeon).", "r²SCAN relaxation of the glass in our DFT code, 6 runs (95 atoms): 172 to 1,456 s each on 16 vCPUs (AMD EPYC, Intel Xeon).", "levels of the glass in our DFT code, once with HSE06 and twice with dielectric-dependent PBE0, 6 runs (95 atoms): 275 to 495 s each on 16 vCPUs (AMD EPYC, Intel Xeon).", "melt and quench of the insulator on the channel with PET-MAD, 10 runs (220 atoms): 492 to 1,166 s each on 16 vCPUs (AMD EPYC, Intel Xeon).", "r²SCAN relaxation of the stack in our DFT code, 10 runs (220 atoms): 289 to 1,068 s each on 16 vCPUs (AMD EPYC, Intel Xeon)."]}